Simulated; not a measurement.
{"formula": "MgCd2ZnO4", "space_group": "Imma", "property": "point defect", "of": {"defect": "Li on Mg's site"}, "method": {"name": "HSE06 supercell at one k-point, with the atoms held where r²SCAN left them after a search in PBEsol, and corrected for its size", "program": "VASP 6.6.1, with our DFT code for the band gap and the permittivities, and pydefect 0.10.1 for the correction", "known_error": "Only two deep acceptors' levels were checked, which were 0.06 and 0.13 eV deeper than measured."}, "notes": ["Charges from +1 to −1 were calculated, in a supercell of 96 atoms whose images lie 11.0 Å apart. There, at one mean-value k-point, away from Γ, VASP relaxed nine defect structures with PBEsol, and then, with r²SCAN, the best at each charge that the defect held. A relaxation stops, often at its first step in the second functional, once it is predicted to gain under 4 meV more in the first or 8 meV in the second, and that gain is counted. One that runs out of steps may have up to 50 meV left. The size correction (after Kumagai and Oba) uses a static permittivity of 17.7 to 18.5 by axis.", "Only the nearest neighbours are listed, so longer bonds may be left out.", "A shallow level's depth isn't the hybrid's own, since the model takes its mass and permittivity from the study in r²SCAN.", "The remaining notes are on the crystal's structure and ground state.", "The gap of an oxide of Zn, Cd, In or tetravalent Sn in r²SCAN is often half the real one."], "caution": "Some of these results are doubtful; see the notes after them.", "values": {"host_band_gap_eV": 1.92, "stable_charges": [0, -1], "transition_levels": [{"charges": "0/-1", "above_valence_band_eV": 0.03, "below_conduction_band_eV": 1.89, "kind": "shallow acceptor"}]}, "structure": {"cell": {"a": 6.327, "b": 6.345, "c": 8.975}, "sites": [["Mg", "4c", 0.25, 0.25, 0.25], ["Cd", "4a", 0, 0, 0], ["Cd", "4d", 0.25, 0.25, 0.75], ["Zn", "4b", 0, 0, 0.5], ["O", "8h", 0, 0.0206, 0.2577], ["O", "8i", 0.2314, 0.25, 0.4894]], "relaxed_in": "r²SCAN", "starting_structure": "a calculated one from the Alexandria database"}, "ground_state": {"method": "r²SCAN", "program": "our DFT code", "energy_above_hull_meV_per_atom": 77, "magnetic_order": "none"}, "notes_on_the_results": {"notes": ["VASP then ran HSE06 on three of the defect's structures and on the perfect cell, with the atoms held. Those are the states that were stable in r²SCAN or might become so, and the hybrid hasn't tested any other charge. The valence-band top is the perfect cell's highest level, moved by r²SCAN's step from its k-point to the true top, and the gap of 1.9 eV is HSE06's by our DFT code.", "As the Fermi level rises through the gap, the defect's charge goes from 0 to −1. (0/−1) is shallow: no deeper state of its hole was found, and a hydrogen-like model with a calculated band mass of 0.81 free-electron masses binds it by roughly 0.034 eV. No positive state was found to be stable in the gap (though +1 misses by only 0.02 eV).", "Counting from the valence-band top, the study from r²SCAN's energies, in the same gap, has (0/−1) shallow, about 0.034 eV from the valence-band top by a hydrogen-like model.", "At a charge of −1, it has 6 O at 2.21 to 2.26 Å, where Mg had 6 O at 2.15 Å.", "In HSE06 some of the charge is in a band at a charge of 0, so that state is left out.", "At a charge of +1, HSE06 leaves a force of 1.0 eV/Å, net of any in the perfect cell, on an atom of a localised state that misses being stable by 0.02 eV, so that state might gain up to some tenths of an eV by relaxing.", "These further numbers aren't settled. A state at a charge of 0 isn't counted, since some of the charge is in a band. If it is counted, then by HSE06's own states, at +1, 0 and −1, the metastable (0/−1) lies 0.00 eV above the valence-band top. The energy of so spread a hole depends on the cell. At its one k-point, the perfect crystal's highest filled level lies 0.23 eV below the valence-band top, and the hole gains up to 0.12 eV by exchange with itself."]}, "run_times": {"this_property": ["Our DFT code, r²SCAN single point (16 atoms, 4×4×4 k-mesh): 14 s on 4 vCPUs (Intel Xeon Platinum 8488C).", "Our DFT code, HSE06 single point with band energies, 2 runs (16 atoms, 75 k-points): 45 s (bands at 3 k-points) and 59 s (bands at 1 k-point) on 16 vCPUs (AMD EPYC).", "Our DFT code, r²SCAN single point with band energies (16 atoms, 5×5×5 k-mesh, bands at 4 k-points): 6 s on 16 vCPUs (AMD EPYC).", "Our DFT code, r²SCAN DFPT Γ-point phonons, permittivity and Born charges with their ground state (16 atoms, 5×5×5 k-mesh, 7×7×7 k-mesh for the density and further k-points of its own for the field's response): 96 s on 16 vCPUs (AMD EPYC).", "pydefect, finite-size charge corrections, 14 runs: 1 to 2 s each on 4 vCPUs, summing to 24 s.", "Its runs, timed or not, include those on the perfect crystal, and the semilocal search for the defect's structures."]}}